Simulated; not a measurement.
{"formula": "Zr3Nb2Ga3", "space_group": "P6_3/mcm", "property": "plasma frequency and Fermi velocity", "method": {"name": "r²SCAN", "program": "The DFT code and BoltzTraP2 26.3.1", "known_error": "In our tests on 28 metals, its plasma frequencies missed the measured ones by 13% in the median and were mostly too high, most of all in the magnets Fe and FeSn, at 1.7 and 2.6 times the measured."}, "notes": ["BoltzTraP2 interpolated the bands from 429 irreducible k-points. The sums over the Fermi surface are at 300 K, without spin–orbit coupling. The plasma frequency is Drude's, unscreened. All electrons are taken to have one mean free path λ, which isn't calculated. Correlations that make electrons heavier are left out."], "values": {"plasma_frequency_eV": 2.52, "rms_fermi_velocity_1e5_m_per_s": 3.22, "resistivity_times_mean_free_path_1e-16_ohm_m2": 29.3, "lowest_plasma_frequency_eV": 2.22, "highest_plasma_frequency_eV": 3.05, "resistivity_times_mean_free_path_along_best_axis_1e-16_ohm_m2": 24.3, "resistivity_times_mean_free_path_along_worst_axis_1e-16_ohm_m2": 32.7}, "structure": {"cell": {"a": 7.985, "c": 5.47}, "sites": [["Zr", "6g", 0.249, 0, 0.25], ["Nb", "4d", "1/3", "2/3", 0], ["Ga", "6g", 0.6036, 0, 0.25]], "relaxed_in": "r²SCAN", "starting_structure": "a calculated one, made by putting other elements into a structure from the Materials Project or the Crystallography Open Database and relaxing it with the learned potential PET-OMat"}, "ground_state": {"method": "r²SCAN", "program": "dft", "energy_above_hull_meV_per_atom": 0, "magnetic_order": "none"}, "notes_on_the_results": {"notes": ["The plasma frequency is 2.22 eV in the ab plane and 3.05 along c, with a root mean square of 2.52. On their own k-mesh, these sums have 0.44 states per eV and atom at the Fermi level.", "The resistivity times λ is 32.7 × 10⁻¹⁶ Ω m² in the ab plane and 24.3 along c, with a harmonic mean of 29.3."]}, "run_times": {"this_property": ["r²SCAN single point with band energies, 7 runs (16 atoms, 175 k-points): from 7 s (bands at 35 k-points) to 31 s (bands at 320 k-points) on 16 vCPUs (AMD EPYC), summing to 2.3 min.", "BoltzTraP2, band interpolation and Boltzmann transport, 4 runs (16 atoms, 10 bands): from 3 s (35 irreducible k-points) to 6 s (429 irreducible k-points) on 4 vCPUs (AMD EPYC), summing to 17 s.", "Together these used 38 vCPU-minutes."]}}